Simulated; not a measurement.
{"formula": "CdGeN2", "space_group": "Pna2_1", "property": "point defect", "of": {"defect": "interstitial H"}, "method": {"name": "HSE06 supercell at one k-point, with the atoms held where r²SCAN left them after a search in PBEsol, and corrected for its size", "program": "VASP 6.6.1, with our DFT code for the band gap and the permittivities, and pydefect 0.10.1 for the correction", "known_error": "Hydrogen's levels were 0.09 eV from measured ones on average in eight semiconductors."}, "notes": ["Charges from +1 to −1 were calculated, in a supercell of 64 atoms whose images lie 10.4 Å apart. There, at one mean-value k-point, away from Γ, VASP relaxed twelve defect structures with PBEsol, and then, with r²SCAN, the best at each charge that the defect held. A relaxation stops, often at its first step in the second functional, once it is predicted to gain under 4 meV more in the first or 8 meV in the second, and that gain is counted. One that runs out of steps may have up to 50 meV left. The size correction (after Kumagai and Oba) uses a static permittivity of 10.8 to 11.9 by axis.", "Only its likeliest places were calculated, so a lower one may have been missed. Only the nearest neighbours are listed, so longer bonds may be left out.", "A shallow level's depth isn't the hybrid's own, since the model takes its mass and permittivity from the study in r²SCAN.", "The remaining notes are on the crystal's structure and ground state.", "The gap in r²SCAN is typically 20 to 30% too narrow, by our tests."], "caution": "Some of these results are doubtful; see the notes after them.", "values": {"host_band_gap_eV": 2.27, "stable_charges": [1, 0], "transition_levels": [{"charges": "+1/0", "above_valence_band_eV": 2.25, "below_conduction_band_eV": 0.02, "kind": "shallow donor"}]}, "structure": {"cell": {"a": 5.613, "b": 6.891, "c": 5.425}, "sites": [["Cd", "4a", 0.0789, 0.1236, 0], ["Ge", "4a", 0.0662, 0.6254, 0.0033], ["N", "4a", 0.0475, 0.5928, 0.3435], ["N", "4a", 0.1143, 0.1576, 0.4151]], "relaxed_in": "r²SCAN", "starting_structure": "a calculated one from the Materials Project"}, "ground_state": {"method": "r²SCAN", "program": "our DFT code", "energy_above_hull_meV_per_atom": 0, "magnetic_order": "none"}, "notes_on_the_results": {"notes": ["VASP then ran HSE06 on two of the defect's structures and on the perfect cell, with the atoms held. Those are the states that were stable in r²SCAN or might become so, and the hybrid hasn't tested any other charge. The valence-band top is the perfect cell's highest level, moved by r²SCAN's step from its k-point to the true top, and the gap of 2.3 eV is HSE06's by our DFT code.", "As the Fermi level rises through the gap, the defect's charge goes from +1 to 0. (+1/0) is shallow: no deeper state of its electron was found, and a hydrogen-like model with a calculated band mass of 0.17 free-electron masses binds it by roughly 0.018 eV. No negative state was found to be stable in the gap.", "Counting from the valence-band top, the study from r²SCAN's energies, in the same gap, has (+1/0) shallow, about 0.018 eV from the conduction-band bottom by a hydrogen-like model.", "At a charge of +1, it has 1 N at 1.04 Å.", "In HSE06 some of the charge is in a band at a charge of 0, so that state is left out.", "These further numbers aren't settled. A state at a charge of 0 isn't counted, since some of the charge is in a band. If it is counted, then by HSE06's own states, at +1 and 0, (+1/0) lies 0.88 eV inside the conduction band. The energy of so spread an electron depends on the cell. At its one k-point, the perfect crystal's lowest empty level lies 1.27 eV above the conduction-band bottom, and the electron gains up to 0.16 eV by exchange with itself."]}, "run_times": {"this_property": ["Our DFT code, r²SCAN single point (16 atoms, 48 k-points): 8 s on 4 vCPUs (Intel Xeon 6975P-C).", "Our DFT code, HSE06 single point with band energies (16 atoms, 90 k-points, bands at 1 k-point): 1.9 min on 16 vCPUs (AMD EPYC).", "Our DFT code, r²SCAN single point with band energies (16 atoms, 108 k-points, bands at 4 k-points): 14 s on 4 vCPUs (AMD EPYC 9R45).", "Our DFT code, r²SCAN DFPT Γ-point phonons, permittivity and Born charges with their ground state (16 atoms, 120 k-points, further k-points of its own for the field's response): 9 s on one H100 GPU.", "pydefect, finite-size charge corrections, 13 runs: 2 to 3 s each on 4 vCPUs (AMD EPYC), summing to 27 s.", "Its runs, timed or not, include those on the perfect crystal, and the semilocal search for the defect's structures."]}}